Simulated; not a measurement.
{"material": "amorphous SiO₂/largely crystalline HfO₂ with an oxide layer of 75% Li and 25% Dy", "family": "dipole layers between amorphous silica and largely crystalline hafnia", "design": {"dopant": "Li", "codopant": "Dy", "share": 25}, "added_cations_1e14_per_cm2": {"Dy": 1.81, "Li": 5.44}, "method": "Learned potentials made this structure. NEP89 quenched the two films, and PET-MAD relaxed them, and then, with every mass set to 25 u, melted the middle of the stack at 5000 K, held it at 3200 K for 4.5 ps, cooled it to 1400 K in 9 ps and then to 100 K, and relaxed it. r²SCAN in our DFT code at 500 eV (PAW, Γ point, dipole correction) then relaxed it for up to 12 steps, towards 0.12 eV/Å. Atoms tagged 0 stayed where the potentials put them, and those tagged 2 moved as one body. The undoped stacks' and crystalline oxides' values were calculated beforehand in our DFT code, with the same PAW files. A threshold shift is the vacuum step of a blank, which is the same stack with a layer of HfO₂, less this stack's. The learned potential is poor for open 4f shells, so it melted Y in place of Dy, and only the DFT relaxation tells the two apart. There Dy is trivalent, with its 4f electrons held in the core, so their levels are left out of the gap.", "check_against_measurements": "This method missed its check: for six elements, differences between mean shifts were 0.32 V off, where 0.25 was allowed and predicting no change gives 0.44. That supports a large change's direction, and not its size. The other quantities are unchecked. Measured with Dy alone, in other stacks: about −0.25 V from a 1 nm cap, of which an unknown share reached the interface (Van Elshocht et al., Journal of Vacuum Science and Technology B 27, 209, 2009). No measured shift was compared for Li.", "limits": "There is no silicon channel, gate metal or fixed charge, and the layer was put at the interface by hand. The potentials have no explicit long-range electrostatics. PET-MAD's energies favour large dipoles more than r²SCAN's do, so it probably exaggerates differences between layers. The slab's free faces can set its gap. The melt's height is fixed by an assumed volume for each oxide, which the added thickness mostly repeats.", "note": "This is one small glass. Its step scatters from glass to glass by 0.6 to 1.2 V, depending on the layer, so only the mean of many is a prediction. A state's shares are as our DFT code divides it among the atoms, and another division would give other shares.", "caution": "Some of these results are doubtful; see the notes after them.", "zero_of_the_shifts": "The blank only adds HfO₂ to HfO₂, which should shift nothing, yet its vacuum step lies 0.26 ± 0.05 V from that of the stack with no layer, for an unknown cause. So the zero of these shifts is unsure by about that much, and those from the blank were mostly more negative than the measured ones.", "threshold_shift_of_all_cells_V": {"mean": -0.707, "standard_error": 0.075, "cells": 128, "mean_from_the_stack_with_no_layer": -0.443}, "r2SCAN": {"vacuum_step_hafnia_less_silica_eV": -1.085, "slab_gap_eV": 4.427, "highest_filled_state_shares": {"O": 0.94, "Si": 0.0, "Hf": 0.04, "Dy": 0.0, "Li": 0.01}, "lowest_empty_state_shares": {"O": 0.39, "Si": 0.0, "Hf": 0.6, "Dy": 0.0, "Li": 0.0}, "threshold_shift_V": -0.591, "largest_force_left_eV_per_angstrom": 0.37, "dopants": {"Dy": {"effective_coordination_number": 4.63, "oxygen_bond_angstrom": 2.24, "share_of_its_oxygens_on_Si": 0.56, "share_of_its_oxygens_on_Hf": 0.56}, "Li": {"effective_coordination_number": 2.98, "oxygen_bond_angstrom": 1.929, "share_of_its_oxygens_on_Si": 0.62, "share_of_its_oxygens_on_Hf": 0.62}}, "Si_O_Si_bridges": 41, "oxygens_on_one_Si": 14, "O_O_bonds": 0}, "structure_from_the_learned_potentials": {"cell_angstrom": [10.5, 10.5, 28.0], "elements": "O O O O Si O O Si Si Si O O Si O O O O Si Si O O O O O Si Si O Si O O O O O Si Si Si O Si Si Si Si O O O O O O Si O O O O O O O O O O Si Si Si O O Si O O Si O O O Si O O O Hf O O Hf O O O Hf O O Hf O Hf Hf O O O O Hf Hf Hf O O O Hf Hf O O O O O O O Hf Hf Hf Hf O O Hf Hf O O O O Hf O O Hf Hf O Hf O Hf O O O Hf O O O O O O Hf O O O O O Dy Dy O Li Li O O O O Li O Li Li Li", "tags": "01001011111001110110111010011010100000000111001001101010000100000110111021211212122221222112111221122222221111111222111112112112121212122222121111111111111111", "positions_angstrom": [[6.782, 2.084, 7.529], [4.385, 4.971, 12.312], [2.41, 1.189, 8.327], [6.141, 0.869, 5.29], [0.389, 7.108, 11.716], [6.708, 7.78, 6.558], [5.28, 7.49, 12.046], [10.413, 2.132, 10.944], [10.391, 5.099, 9.785], [6.552, 8.586, 11.905], [2.62, 3.236, 12.653], [4.824, 8.987, 5.41], [7.979, 6.825, 6.976], [4.993, 2.23, 11.981], [4.992, 5.946, 9.953], [9.894, 8.026, 10.756], [10.348, 5.186, 8.211], [2.353, 0.482, 9.792], [8.617, 7.381, 9.93], [9.706, 1.882, 7.932], [1.326, 1.3, 10.768], [7.596, 8.564, 13.085], [8.936, 5.759, 10.249], [5.014, 4.557, 7.726], [5.178, 0.859, 11.116], [10.426, 5.354, 6.596], [1.465, 5.712, 6.144], [0.47, 0.414, 15.466], [2.034, 9.42, 9.424], [2.702, 5.34, 8.422], [0.975, 5.973, 10.653], [10.083, 3.88, 6.039], [10.459, 3.546, 10.136], [9.359, 0.531, 8.766], [7.016, 2.098, 5.916], [4.957, 0.007, 6.018], [5.346, 5.989, 5.468], [6.513, 0.741, 8.386], [1.21, 9.049, 8.05], [5.143, 7.518, 6.078], [9.977, 2.309, 6.385], [7.268, 8.064, 10.509], [10.007, 2.599, 12.415], [4.096, 1.657, 16.988], [9.336, 6.486, 6.1], [7.905, 10.429, 8.405], [3.712, 0.402, 10.63], [2.366, 6.455, 7.295], [0.948, 1.643, 6.05], [5.853, 10.068, 11.827], [6.086, 1.217, 9.843], [7.331, 5.355, 7.165], [5.583, 7.587, 15.109], [8.602, 1.874, 5.576], [3.804, 3.669, 10.098], [1.222, 7.476, 7.84], [6.362, 3.542, 5.516], [3.753, 7.246, 6.941], [2.174, 0.802, 6.73], [5.494, 5.918, 11.53], [5.979, 4.816, 6.446], [10.334, 9.829, 8.325], [5.356, 10.391, 7.615], [4.13, 4.898, 9.043], [1.809, 9.721, 6.702], [1.448, 7.935, 12.629], [3.893, 3.468, 11.745], [3.577, 0.885, 5.91], [9.36, 1.061, 10.292], [6.927, 5.356, 11.877], [4.187, 8.114, 15.671], [8.545, 7.534, 8.296], [7.579, 5.524, 20.884], [9.486, 0.88, 14.978], [2.327, 6.644, 21.181], [3.866, 7.071, 16.957], [2.364, 6.802, 19.032], [9.329, 1.392, 21.182], [7.298, 1.934, 16.909], [7.576, 8.051, 20.692], [4.167, 4.583, 17.017], [4.077, 4.06, 22.281], [4.069, 2.803, 20.698], [5.827, 8.016, 22.644], [2.326, 1.395, 21.182], [7.791, 3.516, 14.282], [5.829, 6.642, 21.176], [4.076, 9.309, 22.279], [2.33, 5.21, 22.71], [9.397, 6.788, 18.995], [5.731, 9.464, 18.741], [0.574, 8.05, 20.694], [7.606, 8.537, 18.55], [0.747, 7.239, 14.733], [4.037, 2.97, 18.51], [5.83, 5.208, 22.704], [0.575, 2.801, 20.699], [7.412, 9.662, 16.841], [5.776, 0.41, 17.121], [5.828, 1.393, 21.18], [9.328, 2.765, 22.652], [2.325, 8.017, 22.65], [5.827, 10.457, 22.707], [2.328, 10.459, 22.708], [4.077, 0.278, 20.888], [7.577, 2.8, 20.696], [5.855, 1.609, 18.99], [9.327, 5.864, 17.191], [7.467, 2.92, 18.624], [0.677, 2.595, 18.416], [3.989, 8.36, 18.621], [4.274, 9.472, 16.604], [2.27, 4.002, 18.545], [0.577, 9.306, 22.279], [7.578, 9.305, 22.277], [9.328, 10.455, 22.709], [1.862, 5.636, 15.208], [9.428, 9.364, 18.615], [5.659, 6.88, 19.038], [7.712, 1.739, 15.0], [5.769, 4.141, 18.912], [7.578, 0.276, 20.89], [2.268, 5.565, 17.272], [5.87, 5.6, 17.555], [9.326, 8.014, 22.647], [0.583, 8.322, 18.646], [0.147, 4.348, 17.363], [7.579, 4.059, 22.277], [1.727, 0.851, 14.514], [9.326, 5.208, 22.706], [2.272, 9.376, 18.533], [0.578, 4.057, 22.283], [2.373, 1.625, 19.097], [5.826, 2.768, 22.648], [7.462, 7.051, 17.152], [0.578, 0.274, 20.889], [0.579, 5.523, 20.89], [2.326, 2.767, 22.654], [9.329, 6.642, 21.177], [4.069, 8.053, 20.694], [9.306, 2.077, 19.016], [4.076, 5.526, 20.889], [0.728, 7.081, 17.003], [2.974, 8.179, 14.622], [8.713, 4.538, 12.712], [7.634, 8.27, 15.179], [0.445, 9.247, 15.275], [3.591, 1.273, 15.14], [2.765, 4.694, 13.823], [6.039, 0.683, 15.03], [0.778, 1.123, 16.94], [10.188, 6.272, 12.953], [9.338, 6.706, 15.334], [3.443, 7.715, 12.816], [7.742, 4.58, 17.443], [2.541, 0.476, 17.613], [1.291, 2.151, 13.231], [1.898, 9.602, 13.812]]}, "structure_after_r2SCAN": {"cell_angstrom": [10.5, 10.5, 28.0], "elements": "O O O O Si O O Si Si Si O O Si O O O O Si Si O O O O O Si Si O Si O O O O O Si Si Si O Si Si Si Si O O O O O O Si O O O O O O O O O O Si Si Si O O Si O O Si O O O Si O O O Hf O O Hf O O O Hf O O Hf O Hf Hf O O O O Hf Hf Hf O O O Hf Hf O O O O O O O Hf Hf Hf Hf O O Hf Hf O O O O Hf O O Hf Hf O Hf O Hf O O O Hf O O O O O O Hf O O O O O Dy Dy O Li Li O O O O Li O Li Li Li", "tags": "01001011111001110110111010011010100000000111001001101010000100000110111021211212122221222112111221122222221111111222111112112112121212122222121111111111111111", "positions_angstrom": [[6.782, 2.084, 7.529], [4.31, 4.915, 12.289], [2.41, 1.189, 8.327], [6.141, 0.869, 5.29], [0.31, 7.017, 11.581], [6.708, 7.78, 6.558], [5.168, 7.462, 12.013], [10.319, 2.08, 10.965], [10.14, 5.009, 9.762], [6.413, 8.585, 11.878], [2.623, 3.035, 12.6], [4.824, 8.987, 5.41], [7.979, 6.825, 6.976], [5.04, 2.26, 11.93], [5.093, 5.828, 10.004], [9.777, 7.954, 10.71], [10.348, 5.186, 8.211], [2.31, 0.486, 9.784], [8.499, 7.34, 9.913], [9.706, 1.882, 7.932], [1.254, 1.317, 10.697], [7.32, 8.622, 13.182], [8.695, 5.707, 10.152], [5.014, 4.557, 7.726], [5.14, 0.89, 11.068], [10.426, 5.354, 6.596], [1.465, 5.712, 6.144], [0.176, -0.231, 15.136], [2.042, 9.42, 9.413], [2.702, 5.34, 8.422], [0.787, 5.804, 10.586], [10.083, 3.88, 6.039], [10.128, 3.463, 10.129], [9.359, 0.531, 8.766], [7.016, 2.098, 5.916], [4.957, 0.007, 6.018], [5.346, 5.989, 5.468], [6.513, 0.741, 8.386], [1.21, 9.049, 8.05], [5.143, 7.518, 6.078], [9.977, 2.309, 6.385], [7.171, 8.034, 10.525], [10.05, 2.505, 12.48], [3.704, 0.731, 16.725], [9.336, 6.486, 6.1], [7.905, 10.429, 8.405], [3.661, 0.474, 10.627], [2.366, 6.455, 7.295], [0.948, 1.643, 6.05], [5.791, 10.082, 11.748], [6.068, 1.249, 9.818], [7.331, 5.355, 7.165], [5.17, 6.509, 14.816], [8.602, 1.874, 5.576], [3.755, 3.648, 10.058], [1.222, 7.476, 7.84], [6.362, 3.542, 5.516], [3.753, 7.246, 6.941], [2.174, 0.802, 6.73], [5.491, 5.864, 11.622], [5.979, 4.816, 6.446], [10.334, 9.829, 8.325], [5.356, 10.391, 7.615], [4.13, 4.898, 9.043], [1.809, 9.721, 6.702], [1.493, 7.831, 12.225], [3.857, 3.408, 11.691], [3.577, 0.885, 5.91], [9.295, 0.984, 10.316], [6.896, 5.438, 12.254], [3.841, 7.146, 15.423], [8.545, 7.534, 8.296], [7.182, 4.632, 20.569], [9.204, 0.198, 14.624], [1.93, 5.751, 20.866], [3.465, 6.165, 16.717], [1.916, 5.937, 18.726], [8.932, 0.5, 20.867], [7.019, 0.938, 16.556], [7.18, 7.158, 20.377], [3.761, 3.68, 16.723], [3.68, 3.168, 21.966], [3.672, 1.911, 20.382], [5.43, 7.124, 22.328], [1.93, 0.502, 20.867], [7.449, 2.645, 14.028], [5.432, 5.75, 20.86], [3.679, 8.417, 21.964], [1.933, 4.317, 22.395], [9.003, 5.917, 18.694], [5.361, 8.576, 18.44], [0.177, 7.158, 20.379], [7.192, 7.615, 18.205], [0.572, 6.606, 14.622], [3.659, 2.059, 18.217], [5.433, 4.316, 22.389], [0.178, 1.908, 20.384], [6.946, 8.63, 16.394], [5.414, -0.47, 16.77], [5.431, 0.5, 20.865], [8.931, 1.873, 22.337], [1.928, 7.124, 22.335], [5.43, 9.564, 22.392], [1.931, 9.566, 22.393], [3.68, -0.615, 20.573], [7.18, 1.908, 20.381], [5.489, 0.694, 18.66], [8.93, 4.94, 16.903], [7.106, 1.948, 18.28], [0.309, 1.745, 18.16], [3.611, 7.504, 18.33], [3.968, 8.523, 16.279], [1.919, 3.124, 18.328], [0.18, 8.413, 21.964], [7.181, 8.412, 21.962], [8.931, 9.563, 22.394], [1.504, 4.853, 15.035], [8.982, 8.502, 18.283], [5.279, 5.978, 18.718], [7.32, 0.814, 14.585], [5.402, 3.211, 18.599], [7.181, -0.617, 20.575], [1.852, 4.667, 17.06], [5.5, 4.656, 17.272], [8.93, 7.121, 22.332], [0.155, 7.494, 18.353], [-0.159, 3.523, 17.12], [7.182, 3.166, 21.962], [1.455, 0.253, 14.239], [8.929, 4.315, 22.391], [1.883, 8.492, 18.182], [0.181, 3.165, 21.968], [1.982, 0.728, 18.796], [5.429, 1.876, 22.333], [7.094, 6.088, 16.846], [0.181, -0.618, 20.574], [0.182, 4.63, 20.575], [1.929, 1.875, 22.339], [8.932, 5.749, 20.862], [3.672, 7.16, 20.379], [8.934, 1.172, 18.722], [3.68, 4.634, 20.574], [0.225, 6.287, 16.688], [2.608, 7.241, 14.395], [8.577, 4.184, 13.058], [7.204, 7.175, 14.8], [0.243, 8.592, 15.06], [3.533, 0.61, 14.829], [2.864, 4.302, 13.909], [5.471, 0.007, 14.745], [0.418, 0.395, 16.644], [10.084, 6.208, 12.837], [8.889, 5.523, 14.94], [3.222, 7.22, 12.496], [7.397, 3.628, 17.166], [2.126, -0.37, 17.272], [1.29, 1.846, 13.161], [1.719, 9.038, 13.571]]}, "notes_on_the_results": {"known_limit": "Where our DFT code holds a lanthanide's 4f shell in the core, it uses pslibrary's PAW files with an added f projector. That projector was set by agreement with VASP, so a repeat in VASP isn't wholly independent. "}, "run_times": ["melt and quench of 2 cells with the learned potential PET-MAD, 64 runs (158 atoms): 2,567 to 4,824 s each on 4 vCPUs (AMD EPYC, Intel Xeon).", "r²SCAN relaxation in our DFT code, 128 runs (158 atoms): 110 to 700 s each on 16 vCPUs (AMD EPYC, Intel Xeon).", "HSE06 single point in our DFT code, 4 runs (158 atoms): 462 to 659 s each on 16 vCPUs (AMD EPYC)."]}